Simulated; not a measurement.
{"formula": "VS2", "space_group": "P6_3mc", "property": "magnetic ordering temperature, exchange couplings and magnons", "method": {"name": "r²SCAN linear response, with a classical Monte Carlo", "program": "The DFT code and UppASD 6.0.2"}, "notes": ["The spins are turned slightly, with all the electrons free to relax, and the energy is mapped on E = −Σ J e·e over pairs of unit vectors, so a positive J favours parallel spins.", "The Curie–Weiss temperature is much rougher than an ordering temperature, and can have the wrong sign where couplings compete.", "A coupling's neighbours are the number of such pairs that an atom of its first site has, on average.", "The remaining notes are on the crystal's structure and ground state.", "r²SCAN+rVV10 can give a metal moments that are too large, or that the real one lacks, and can choose the wrong order."], "caution": "Some of these results are doubtful; see the notes after them.", "values": {"curie_temperature_K": 392, "mean_field_temperature_K": 605, "curie_weiss_temperature_K": 605, "model_keeps_the_order": true, "magnon_bandwidth_meV": 467, "spin_wave_stiffness_meV_Å2": 715, "exchange_stiffness_pJ_per_m": 5.4, "mean_spins_with_what_they_induce_μB": {"V": 1.0}, "chief_couplings": [{"pair": "V–V", "distance_Å": 3.25, "neighbours": 6, "J_meV": 27.0}, {"pair": "V–V", "distance_Å": 5.63, "neighbours": 6, "J_meV": -1.2}, {"pair": "V–V", "distance_Å": 6.14, "neighbours": 6, "J_meV": 1.0}, {"pair": "V–V", "distance_Å": 6.51, "neighbours": 6, "J_meV": -1.7}, {"pair": "V–V", "distance_Å": 8.61, "neighbours": 12, "J_meV": -1.2}]}, "structure": {"cell": {"a": 3.253, "c": 11.69}, "sites": [["V", "2b", "1/3", "2/3", 0], ["S", "2a", 0, 0, 0.122], ["S", "2b", "1/3", "2/3", 0.3783]], "relaxed_in": "r²SCAN+rVV10", "starting_structure": "a calculated one from the Alexandria database"}, "ground_state": {"method": "r²SCAN+rVV10", "program": "dft", "energy_above_hull_meV_per_atom": 30, "magnetic_order": "ferromagnetic", "kind_of_order_is_decided_in_this_method": false}, "notes_on_the_results": {"notes": ["In this calculation it is a metal.", "All of one atom's couplings add up to: V +157 meV. The model fades them out between 12 and 24 Å, and each sum is of the faded ones, though the chief couplings are given whole.", "In the model this order is stable against every small turn, so no spiral, canting or other order lies lower.", "Moments this small change their size as they turn, which the model leaves out, so the temperatures may be wrong by a factor of two or more.", "The magnons are from linear spin-wave theory without anisotropy. Their stiffness is the geometric mean of three principal values that run from 210 to 1300 meV Å². The higher magnons would be broadened by the electrons' spin flips. The model holds these small moments at a fixed size, so its magnons may be far off.", "The response is on a k-mesh of 1,125 points, with a smearing of 0.1 eV.", "A metal's distant couplings converge slowly. In our test on 142 metals of up to 16 atoms, by the force theorem, a k-mesh 1.5 times as fine, with the couplings faded out by 36 Å, changed the mean-field temperature by a median 1%. It changed those stiffnesses and magnon speeds that we would give as values by a median 3%, and one in ten by over 14%, and it reversed the order's stability against small turns in 9 of the metals.", "The remaining notes are on the crystal's structure and ground state.", "The crystal's relaxation began in space group Cmc2_1 with 6 atoms in the primitive cell, and ended within 0.03 Å of the higher symmetry of space group P6_3mc.", "Another structure of this formula, one from the Materials Project in space group P6_3/mmc, lies 16 meV per atom below the crystal.", "The magnetic order is undecided, since the lowest states are too close to rank with confidence.", "The V ions lie on a symmetry axis and, by a rough count from the net moment, may have their d level partly filled, and no run started from a Jahn–Teller distortion that alternates from ion to ion. So r²SCAN+rVV10 could have missed a gap that needs such a distortion, or an order of the orbitals or charges.", "The ground state's bands, in r²SCAN+rVV10, touch or overlap only slightly, and that functional can close a real gap."]}, "run_times": {"this_property": ["r²SCAN single point (6 atoms, 192 k-points, spin-polarised, light settings): 9 s on 4 vCPUs (Intel Xeon).", "r²SCAN single point with exchange couplings (6 atoms, 1,125 k-points, spin-polarised): 12 min on 4 vCPUs (Intel Xeon).", "UppASD, classical Heisenberg Monte Carlo temperature scan with the model's ground state and spin waves (2 spins and 1,078 couplings per cell, supercells of some thousands of spins): 10 min on 2 vCPUs (AMD EPYC).", "Together these used 68 vCPU-minutes."]}}